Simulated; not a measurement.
{"formula": "Cs2KPuI6", "space_group": "Fm-3m", "property": "band gap", "method": {"name": "HSE06, without phonons or spin–orbit coupling", "program": "dft", "known_error": "We have no test on such magnets, and in our tests on four magnetic dioxides of actinides HSE06 missed the measured gap by 0.3 eV on average."}, "notes": ["Whether the gap is direct is judged in the zone of the magnetic cell, which is twice as large as the crystal's primitive cell and folds its bands.", "HSE06 with spin–orbit coupling isn't set up here for magnets.", "Spin–orbit coupling, which is left out, splits a partly filled f shell, and may change this gap markedly.", "The remaining notes are on the crystal's structure and ground state.", "A partly filled 5f shell has several states in r²SCAN, and a calculation can end in one that is up to 0.1 eV per atom above the lowest, with another gap and another ranking of the magnetic orders.", "r²SCAN puts the filled 5f levels of plutonium too high and the empty ones too low, so the real gap may be much wider than r²SCAN's, as it was by 1.5 to 2 eV in our tests of three dioxides.", "r²SCAN+rVV10 can choose the wrong magnetic order, or give one to a crystal that really has none."], "caution": "The crystal's structure or ground state is in some doubt; see the notes after the results.", "structure": {"cell": {"a": 12.646}, "sites": [["Cs", "8c", 0.25, 0.25, 0.25], ["K", "4a", 0, 0, 0], ["Pu", "4b", 0.5, 0.5, 0.5], ["I", "24e", 0.2582, 0, 0]], "relaxed_in": "r²SCAN+rVV10", "starting_structure": "a guess, made by putting other elements into another crystal's structure, and relaxing or resizing it with learned potentials"}, "values": {"band_gap_eV": 3.1, "gap_type": "indirect, but nearly direct", "least_direct_gap_eV": 3.12, "band_gap_with_spin_orbit_eV": null}, "ground_state": {"method": "r²SCAN+rVV10", "program": "dft", "energy_above_hull_meV_per_atom": 51, "band_gap_eV": 1.08, "magnetic_order": "antiferromagnetic"}, "notes_on_the_results": {"notes": ["The remaining notes are on the crystal's structure and ground state.", "The ground state's moments on plutonium are the spins alone, without the orbital moments that spin–orbit coupling brings. The real moments on plutonium, and their order, may be quite different, or they may vanish.", "Against the structure on which the magnetic orders were first compared, the lowest one's relaxation strains the crystal by up to 1.4%."]}, "run_times": {"this_property": ["HSE06 single point with band energies, 2 runs (20 atoms, 4 k-points, bands at 3 k-points, spin-polarised): 4.4 to 4.5 min each on 32 vCPUs (Intel Xeon).", "PBEsol+U single point, 2 runs (20 atoms, 4 k-points, spin-polarised): 36 to 70 s each on 4 vCPUs (Intel Xeon).", "PBEsol+U search for the lowest filling of the orbitals (20 atoms, 4 k-points, spin-polarised, light settings): 3.3 min on 4 vCPUs (Intel Xeon).", "Together these used 5.1 vCPU-hours."]}}